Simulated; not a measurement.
{"formula": "RhPdGa2", "space_group": "P4/mmm", "property": "relaxed structure and formation energy", "method": {"name": "r²SCAN", "program": "dft", "known_error": "On alloys and other crystals with few anions or none in our tests, it missed measured formation enthalpies by 0.05 eV per atom and volumes by 1.5% on average. Its competing phases and elements may have used any of our builds. Put on one zero, their energies agreed within 0.13 meV per atom in nine of ten, but about one magnetic run in fifty ended in another state."}, "notes": ["A learned potential took the relaxation's first steps, and DFT finished it. No distortion of lower symmetry was looked for, except any that an order of spins or orbitals brings, so the crystal may be unstable against one.", "The hull is built from a list of measured and predicted phases of these elements, in the same method. Most of those were relaxed by a learned potential and then loosely by DFT, which in a few left the potential's cell as it was.", "In our tests the cohesive energies of 22 transition metals missed by 0.4 eV per atom on average, and a compound carries its elements' errors in proportion.", "The states at the Fermi level are averaged over about 0.1 eV.", "The formation energy is relative to fcc Rh, fcc Pd (ferromagnetic in r²SCAN, unlike the real metal; the moments lower that metal by about 10 meV per Pd atom) and α-Ga.", "Our list of phases has no other structure of this formula, so none was compared."], "values": {"formation_energy_eV_per_atom": -0.628, "energy_above_hull_meV_per_atom": 64, "cohesive_energy_eV_per_atom": 4.43, "band_gap_eV": 0.0, "states_at_fermi_level_per_eV_per_atom": 0.37, "unenhanced_sommerfeld_coefficient_mJ_per_K2_per_mol_of_atoms": 0.88, "density_g_per_cm3": 10.28, "volume_Å3_per_atom": 14.09, "magnetic_order": "none", "dimensions_of_bonding": 3, "is_polar": false, "nearest_neighbours_Å": {"Rh–Ga": 2.61, "Pd–Ga": 2.69}, "neighbours": {"Rh": "8 Ga at 2.61 Å and 4 Rh at 2.89 Å [cuboctahedron]", "Pd": "8 Ga at 2.69 Å and 4 Pd at 2.89 Å [cuboctahedron]", "Ga": "4 Rh at 2.61 Å, 4 Pd at 2.69 Å and 4 Ga at 2.89 Å"}, "shortest_distances_of_other_pairs_Å": {"Rh–Pd": 3.36}, "lowest_mixture_of_other_formulas": [{"formula": "PdGa", "space_group": "P2_13", "share_of_atoms": 0.5, "formation_energy_eV_per_atom": -0.656, "structure_is_from": "the Materials Project"}, {"formula": "RhGa", "space_group": "Pm-3m", "share_of_atoms": 0.5, "formation_energy_eV_per_atom": -0.727, "structure_is_from": "the Materials Project"}], "energy_above_that_mixture_meV_per_atom": 64}, "structure": {"cell": {"a": 2.894, "c": 6.727}, "sites": [["Rh", "1a", 0, 0, 0], ["Pd", "1b", 0, 0, 0.5], ["Ga", "2h", 0.5, 0.5, 0.2399]], "relaxed_in": "r²SCAN", "before_relaxation": {"source": "a calculated one from the Alexandria database", "space_group": "P4/mmm", "cell": {"a": 2.926, "c": 6.814}, "sites": [["Rh", "1a", 0, 0, 0], ["Pd", "1b", 0, 0, 0.5], ["Ga", "2h", 0.5, 0.5, 0.2402]]}}, "notes_on_the_results": {"notes": ["No lower state came from starting with parallel or opposed spins."]}, "run_times": {"relaxation_and_ground_state": ["The learned potential PET-MAD, first guess at the structure, which DFT may not use (4 atoms): 12 s on 4 vCPUs (AMD EPYC).", "r²SCAN single point, 9 runs: from 7 s (4 atoms, 576 k-points, light settings) to 21 s (8 atoms, 288 k-points, spin-polarised, light settings) on 4 vCPUs (Intel Xeon), summing to 1.8 min.", "r²SCAN relaxation (4 atoms, 648 k-points, 6 steps): 12 s on 4 vCPUs (Intel Xeon).", "r²SCAN relaxation (4 atoms, 3,584 k-points, 6 steps): 7 s on 16 vCPUs (AMD EPYC).", "r²SCAN single point with band energies (4 atoms, 768 k-points, bands at 337 k-points): 16 s on 4 vCPUs (Intel Xeon).", "Together these used 12 vCPU-minutes."]}}